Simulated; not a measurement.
{"formula": "VCoB3", "space_group": "Cmcm", "property": "phonon spectrum", "method": {"name": "harmonic phonons by finite displacements in r²SCAN", "program": "The DFT code for the forces and phonopy 4.13 for the interpolation, with our own scripts for the force constants and sums", "known_error": "In our tests on crystals that r²SCAN makes metals without moments, the entropy at 298 K was typically 2% from the measured one and at worst 13% too low (13 crystals), the highest optical frequency at Γ, without any longitudinal shift, typically 4% and at worst 14% (14), and the zone's boundary wasn't tested."}, "notes": ["The force constants are from frozen waves at 21 distinct wavevectors, on a superlattice that is at least 11 Å across.", "The electrons are smeared by 0.15 eV, which weakens any anomaly that comes from the Fermi surface.", "The sums over the modes are given whether or not the crystal survives to each temperature, and leave out anharmonicity, thermal expansion and the electrons' part.", "The k-points can move a metal's low modes far: in our tests a denser mesh raised one by half in one metal, and made a large imaginary one real in another.", "An instability that the Fermi surface causes between the calculated wavevectors could be missed, as could a weak one to a uniform strain.", "The Debye temperature is that of a Debye spectrum with the same mean frequency, and can lie far from the usual one, which rests on the sound waves.", "The dispersion's lines are in the reciprocal axes of the conventional cell, and run from Γ up to the wave that doubles the primitive cell.", "Wavevectors q are in the reciprocal axes of the conventional cell. After ≡ comes the shortest equivalent one."], "values": {"has_imaginary_modes": false, "highest_frequency_cm-1": 956, "optical_frequencies_at_gamma_cm-1": [191, 192, 208, 210, 257, 284, 287, 303, 332, 428, 453, 460, 463, 514, 515, 528, 550, 609, 611, 614, 668, 746, 827, 842, 885, 923, 942], "frequencies_at_zone_boundary_cm-1": {"q = (1, 0, 0) ≡ (0, 1, 0)": [108, 110, 113, 120, 184, 192, 238, 239, 264, 266, 313, 341, 429, 452, 456, 467, 516, 529, 531, 549, 578, 611, 614, 687, 741, 827, 843, 887, 922, 941], "q = (1/2, 1/2, 1/2)": [201, 201, 262, 262, 272, 272, 286, 286, 317, 317, 349, 349, 483, 483, 514, 514, 563, 563, 576, 576, 656, 656, 701, 701, 788, 788, 831, 831, 915, 915], "q = (1, 0, 1/2) ≡ (0, 1, 1/2)": [209, 209, 218, 218, 266, 266, 269, 269, 308, 308, 316, 316, 475, 475, 530, 530, 531, 531, 564, 564, 610, 610, 722, 722, 800, 800, 868, 868, 931, 931], "q = (0, 0, 1/2)": [209, 209, 216, 216, 265, 265, 273, 273, 304, 304, 318, 318, 476, 476, 525, 525, 531, 531, 571, 571, 609, 609, 718, 718, 803, 803, 871, 871, 929, 929], "q = (1/2, 1/2, 0)": [215, 220, 236, 237, 264, 267, 297, 298, 302, 311, 342, 348, 436, 450, 492, 506, 541, 549, 568, 573, 591, 643, 651, 661, 738, 838, 839, 858, 897, 933]}, "dispersion_cm-1": {"(ζ, 0, 0)": {"ζ = 0": [0, 0, 0, 191, 192, 208, 210, 257, 284, 287, 303, 332, 428, 453, 460, 463, 514, 515, 528, 550, 609, 611, 614, 668, 746, 827, 842, 885, 923, 942], "ζ = 1/2": [215, 220, 234, 242, 259, 271, 297, 299, 301, 311, 342, 348, 436, 450, 492, 506, 542, 548, 566, 576, 591, 643, 655, 657, 738, 838, 839, 858, 897, 933], "ζ = 1": [108, 110, 113, 120, 184, 192, 238, 239, 264, 266, 313, 341, 429, 452, 456, 467, 516, 529, 531, 549, 578, 611, 614, 687, 741, 827, 843, 887, 922, 941]}, "(0, ζ, 0)": {"ζ = 0": [0, 0, 0, 191, 192, 208, 210, 257, 284, 287, 303, 332, 428, 453, 460, 463, 514, 515, 528, 550, 609, 611, 614, 668, 746, 827, 842, 885, 923, 942], "ζ = 1/2": [56, 60, 100, 155, 167, 218, 242, 252, 254, 279, 310, 338, 429, 452, 457, 466, 515, 521, 528, 550, 595, 611, 614, 678, 743, 827, 842, 886, 923, 941], "ζ = 1": [108, 110, 113, 120, 184, 192, 238, 239, 264, 266, 313, 341, 429, 452, 456, 467, 516, 529, 531, 549, 578, 611, 614, 687, 741, 827, 843, 887, 922, 941]}, "(0, 0, ζ)": {"ζ = 0": [0, 0, 0, 191, 192, 208, 210, 257, 284, 287, 303, 332, 428, 453, 460, 463, 514, 515, 528, 550, 609, 611, 614, 668, 746, 827, 842, 885, 923, 942], "ζ = 1/4": [144, 169, 185, 217, 222, 226, 264, 267, 302, 308, 318, 324, 453, 466, 499, 519, 531, 542, 545, 555, 610, 611, 634, 679, 746, 806, 853, 896, 914, 956], "ζ = 1/2": [209, 209, 216, 216, 265, 265, 273, 273, 304, 304, 318, 318, 476, 476, 525, 525, 531, 531, 571, 571, 609, 609, 718, 718, 803, 803, 871, 871, 929, 929]}}, "density_of_states": {"bin_width_cm-1": 50, "percent_of_modes": [0, 0, 1, 4, 10, 13, 12, 0, 1, 8, 11, 8, 6, 5, 3, 3, 5, 4, 6, 0]}, "mean_frequency_cm-1": 501, "mean_frequency_by_element_cm-1": {"V": 301, "Co": 255, "B": 649}, "debye_temperature_of_the_mean_frequency_K": 960, "widest_gap_cm-1": 79, "branch_groups": [{"branches": 12, "range_cm-1": [0, 349], "kinetic_energy_percent": {"Co": 48, "V": 47}}, {"branches": 12, "range_cm-1": [428, 724], "kinetic_energy_percent": {"B": 95}}, {"branches": 6, "range_cm-1": [733, 956], "kinetic_energy_percent": {"B": 100}}], "zero_point_energy_meV_per_atom": 93.1, "vibrational_free_energy_meV_per_atom": {"50 K": 93, "100 K": 93, "200 K": 89, "298 K": 80, "600 K": 21, "1000 K": -109}, "vibrational_entropy_J_per_K_mol_atoms": {"50 K": 0.1, "100 K": 1.4, "200 K": 6.4, "298 K": 11.7, "600 K": 25.1, "1000 K": 36.7}, "isochoric_heat_capacity_J_per_K_mol_atoms": {"50 K": 0.6, "100 K": 3.8, "200 K": 10.9, "298 K": 15.7, "600 K": 21.8, "1000 K": 23.7}, "isochoric_specific_heat_at_298_K_J_per_g_K": 0.553, "mean_on_site_force_constant_N_per_m": {"V": 289, "Co": 252, "B": 286}, "rms_displacement_along_one_axis_at_298_K_Å": {"V": 0.047, "Co": 0.052, "B": 0.058}, "rms_displacement_along_one_axis_at_0_K_Å": {"V": 0.034, "Co": 0.035, "B": 0.051}, "rms_displacement_by_axis_at_298_K_Å": {"V": {"a": 0.047, "b": 0.048, "c": 0.047}, "Co": {"a": 0.053, "b": 0.046, "c": 0.055}, "B": {"a": 0.063, "b": 0.056, "c": 0.055}}}, "structure": {"cell": {"a": 2.989, "b": 17.376, "c": 2.965}, "sites": [["V", "4c", 0, 0.0747, 0.25], ["Co", "4c", 0, 0.7959, 0.25], ["B", "4c", 0, 0.3751, 0.25], ["B", "4c", 0, 0.4749, 0.25], ["B", "4c", 0, 0.6797, 0.25]], "relaxed_in": "r²SCAN", "starting_structure": "a calculated one from the Materials Project"}, "ground_state": {"method": "r²SCAN", "program": "dft", "energy_above_hull_meV_per_atom": 0, "magnetic_order": "none"}, "notes_on_the_results": {"notes": ["The zone's boundary is listed only where a wave doubles the cell. The softest mode there has 64% of its kinetic energy on V, 23% on B and 13% on Co, and moves the atoms mostly along a."]}, "run_times": {"this_property": ["r²SCAN single point, 168 runs: from 9 s (10 atoms, 1,920 k-points) to 4.0 min (40 atoms, 480 k-points) on 16 vCPUs, summing to 5.2 h.", "phonopy, phonon spectrum and thermal properties from given force constants (10 atoms): 3 s on 4 vCPUs (Intel Xeon).", "phonopy, phonon density of states from given force constants (10 atoms): 2 s on 4 vCPUs (Intel Xeon).", "phonopy, phonon dispersion from given force constants (10 atoms): 2 s on 4 vCPUs (Intel Xeon).", "Together these used 84 vCPU-hours."]}}